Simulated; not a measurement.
{"formula": "ZnPdF6", "space_group": "R-3", "property": "point defect", "of": {"defect": "V on Zn's site"}, "method": {"name": "r²SCAN supercell at one k-point, searched from several starting structures in PBEsol, corrected for its size, and set against HSE06's band edges", "program": "VASP 6.6.1, with our DFT code for the band edges and the permittivity, and pydefect 0.10.1 for the correction", "known_error": "Twenty-nine levels of Ti to Cu, nearly all in tetrahedral semiconductors, were 0.2 eV from measured ones on average, but both in gaps of over 3.5 eV were 0.8 too high; formation energies were 0.5 eV off for Schottky and Frenkel pairs, nearly all in halides, and a like calculation of neutral oxygen vacancies was 0.8 eV off."}, "notes": ["Charges from +3 to −3 were calculated, in a supercell of 64 atoms whose images lie 9.9 Å apart. There, at one mean-value k-point, away from Γ, VASP relaxed 36 defect structures with PBEsol, and then, with r²SCAN, the best at each charge that the defect held. A relaxation stops, often at its first step in the second functional, once it is predicted to gain under 4 meV more in the first or 8 meV in the second, and that gain is counted. One that runs out of steps may have up to 50 meV left. The size correction (after Kumagai and Oba) uses a static permittivity of 6.0 to 7.0 by axis.", "Only the nearest neighbours are listed, so longer bonds may be left out.", "The remaining notes are on the crystal's structure and ground state.", "In our tests on compounds of Rh, Ir, Pd, Pt or Au with oxygen or a halogen, the gap in r²SCAN was typically 30 to 50% narrower than HSE06's, which may itself be too wide."], "caution": "Some of these results are doubtful; see the notes after them.", "values": {"stable_charges": null, "transition_levels": null, "formation_energy_with_fermi_level_at_valence_band_top_eV": null, "formation_energy_with_fermi_level_in_mid_gap_eV": null}, "structure": {"cell": {"a": 4.954, "c": 13.646}, "sites": [["Zn", "3a", 0, 0, 0], ["Pd", "3b", 0, 0, 0.5], ["F", "18f", 0.0102, 0.3594, 0.2485]], "relaxed_in": "r²SCAN", "starting_structure": "a measured one from the Crystallography Open Database"}, "ground_state": {"method": "r²SCAN", "program": "our DFT code", "energy_above_hull_meV_per_atom": 0, "magnetic_order": "none"}, "notes_on_the_results": {"notes": ["The band edges are HSE06's, by our DFT code, 3.9 eV apart. Aligned by the mean electrostatic potential, HSE06's valence-band top lies 1.31 eV below r²SCAN's, and its conduction-band bottom 0.46 eV above r²SCAN's, whose gap is 2.09 eV with the supercell's settings. Unless it is said below, a deep level stays put while those edges move, so its depth changes by that edge's shift.", "The defect's levels aren't settled, since at a charge of +3 a run didn't finish or didn't settle.", "The study goes on without counting those runs of the defect, so none of the numbers below is settled. As the Fermi level rises through the gap, the defect's charge goes from +3 to +2, then +1, then 0, then −1, then −2, then −3. (+3/+2) lies 0.17 eV above the valence-band top and 3.70 eV below the conduction-band bottom. (+2/+1) lies 1.43 eV above the valence-band top and 2.44 eV below the conduction-band bottom. (+1/0) lies 2.74 eV above the valence-band top and 1.13 eV below the conduction-band bottom. (0/−1) lies 3.03 eV above the valence-band top and 0.83 eV below the conduction-band bottom. (−1/−2) lies 3.36 eV above the valence-band top and 0.50 eV below the conduction-band bottom. (−2/−3) lies 3.45 eV above the valence-band top and 0.41 eV below the conduction-band bottom. But one of the defect's orbitals is on the border between those that move with their band edge and those that don't, which leaves its level (−1/−2) unsettled.", "At a charge of +3, it has 6 F at 1.83 Å, where Zn had 6 F at 2.01 Å. At a charge of +2, with one unpaired electron and 89% of the atoms' spin on one V, it has 6 F at 1.85 to 1.88 Å, where Zn had 6 F at 2.01 Å. At a charge of +1, with two unpaired electrons and 71% of the atoms' spin on one V, it has 6 F at 1.90 Å, where Zn had 6 F at 2.01 Å. At a charge of 0, with three unpaired electrons and 48% of the atoms' spin on one V, it has 6 F at 1.88 Å, where Zn had 6 F at 2.01 Å. At a charge of −1, with two unpaired electrons and 51% of the atoms' spin on one V and one Pd, it has 6 F at 1.82 to 1.93 Å, where Zn had 6 F at 2.01 Å.", "Formation energy, not settled: 1.28 eV with the Fermi level in mid-gap (−2.25 eV at the valence-band top and 0.34 eV at the conduction-band bottom), under the conditions of growth that favour the defect most, with chemical potentials, counted from the elements at 0 K, of −10.13 eV for V and −4.76 eV for Zn, in equilibrium with solid ZnF₂ from the Materials Project, solid PdF₃ from our own calculations and solid ZnV₂F₁₂ (structure by analogy). Where the energy is below zero, the defect would form until it had moved the Fermi level.", "At a charge of +2 the defect can capture an electron from the conduction-band bottom, which frees 2.44 eV. Its luminescence isn't settled, since its levels aren't, so these numbers are only for information. The atoms then move, by 0.7 amu^½ Å in mass-weighted distance, and give 0.30 eV to phonons, so the emission peaks at 2.14 eV. Of that relaxation, 0.14 eV is the correction for the cell's size, mostly for the ions' polarisation beyond it. The motion and its forces are only those within the cell. By the forces that set off that motion, the phonons' mean energy is 63 meV, and so the Huang–Rhys factor is 4.8. That makes the band 0.33 eV wide at half its height in the cold, and 0.36 eV at 300 K. The two states' parabolas cross 3.8 eV up, which is the classical barrier to capture without light. Any error in HSE06's gap passes into these energies.", "At a charge of +3 and −3 at least one starting structure didn't settle, or rearranged the whole cell, and is left out. Where V has a partly filled d or f shell, its levels are less sure, since r²SCAN misplaces such a shell. The spin isn't settled, since with four unpaired electrons the charge of −1 lies only about 0.04 eV higher than with two; and with one unpaired electron the charge of −2 lies only about 0.02 eV higher than with five; and with four unpaired electrons the charge of −3 lies only about 0.04 eV higher than with two. At a charge of +3 a state with two unpaired electrons lay lowest in PBEsol, but had some of its charge in a band. So the one that was kept, with no unpaired electrons, may be an excited state, and that charge more stable than it seems. This method has missed carriers that trap themselves on low-spin Co in its oxides, so it may miss one on Pd here, and a level near a band edge may in truth be deeper. That near the valence-band top, and at so high a charge, (+3/+2) may not lie in the gap at all, given the error of the correction for the cell's size."]}, "run_times": {"this_property": ["Our DFT code, r²SCAN single point (8 atoms, 100 k-points): 5 s on 4 vCPUs (AMD EPYC).", "Our DFT code, HSE06 single point with band energies (8 atoms, 100 k-points, bands at 1 k-point): 22 s on 16 vCPUs (AMD EPYC).", "Our DFT code, r²SCAN single point with band energies (8 atoms, 6×6×6 k-mesh, bands at 4 k-points): 6 s on 4 vCPUs (AMD EPYC).", "Our DFT code, r²SCAN DFPT Γ-point phonons, permittivity and Born charges with their ground state (8 atoms, 196 k-points, further k-points of its own for the field's response): 17 s on 16 vCPUs (AMD EPYC).", "pydefect, finite-size charge corrections, 43 runs: 2 to 3 s each on 4 vCPUs, summing to 97 s.", "Its runs, timed or not, include those on the perfect crystal, and any on an element, but not those behind its hull of competing phases."]}}